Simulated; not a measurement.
{"formula": "Rb2NaMgCl5", "space_group": "Cmc2_1", "property": "spin–orbit splittings at the band edges", "method": {"name": "r²SCAN with spin–orbit coupling", "program": "dft", "known_error": "In our tests on 11 semiconductors with no atom heavier than tellurium, r²SCAN's split-off energies were typically 5% under the measured ones (in Carrier and Wei, arXiv:cond-mat/0403409), while its gaps are usually too narrow, and its spin splittings have had only one test against measurement (Sakano et al., arXiv:1205.3005)."}, "notes": ["The bands, and so the gap, were made self-consistent with spin–orbit coupling, with no atom moved.", "The remaining notes are on the crystal's structure and ground state.", "The gap of a halide in r²SCAN+rVV10 is typically 25 to 35% too narrow, by our tests."], "caution": "The crystal's structure or ground state is in some doubt; see the notes after the results.", "values": {"r²SCAN_gap_without_the_coupling_eV": 5.22, "r²SCAN_gap_with_the_coupling_eV": 5.22, "valence_top_at": "Γ", "conduction_bottom_at": "Γ", "valence_spin_splitting_meV": 0, "valence_spin_splitting_coefficient_α_eV_Å": "under 0.05", "conduction_spin_splitting_meV": 0, "conduction_spin_splitting_coefficient_α_eV_Å": "under 0.05"}, "structure": {"cell": {"a": 3.983, "b": 17.467, "c": 14.201}, "sites": [["Rb", "4a", 0, 0.0943, 0], ["Rb", "4a", 0, 0.1464, 0.3727], ["Na", "4a", 0, 0.4679, 0.2142], ["Mg", "4a", 0, 0.2135, 0.649], ["Cl", "4a", 0, 0.075, 0.6071], ["Cl", "4a", 0, 0.2722, 0.0303], ["Cl", "4a", 0, 0.3099, 0.2639], ["Cl", "4a", 0, 0.3538, 0.6777], ["Cl", "4a", 0, 0.4925, 0.8872]], "relaxed_in": "r²SCAN+rVV10", "starting_structure": "a calculated one from the Alexandria database"}, "ground_state": {"method": "r²SCAN+rVV10", "program": "dft", "energy_above_hull_meV_per_atom": 73, "magnetic_order": "none"}, "notes_on_the_results": {"notes": ["Without the coupling, neither edge is a threefold level that lies clear of the other bands, so no split-off energy is given.", "Spins at the valence edge: the band's two branches lie within 1 meV of each other. Near Γ they have no splitting that is linear in k, or one with a coefficient under 0.05 eV Å. The fit gives about 0.037, which is too small to be resolved here.", "Spins at the conduction edge: the band's two branches lie within 1 meV of each other. Near Γ they have no splitting that is linear in k, or one with a coefficient under 0.05 eV Å.", "The remaining notes are on the crystal's structure and ground state.", "The crystal's relaxation moved far from the starting structure."]}, "run_times": {"this_property": ["r²SCAN single point, 2 runs (18 atoms): 17 s (20 k-points) and 36 s (96 k-points) on 4 vCPUs (Intel Xeon).", "r²SCAN single point with band energies (18 atoms, 20 k-points, bands at 52 k-points): 19 s on 16 vCPUs (Intel Xeon).", "r²SCAN single point with band energies (18 atoms, 20 k-points, bands at 5 k-points): 16 s on 4 vCPUs (Intel Xeon).", "r²SCAN+SOC single point with band energies (18 atoms, 20 k-points, with a search for the band edges over many further k-points): 2.2 min on 16 vCPUs (Intel Xeon).", "Together these used 45 vCPU-minutes."]}}